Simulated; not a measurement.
{"formula": "LaMg3Bi3", "space_group": "R-3", "property": "refractive index and optical absorption", "method": {"name": "r²SCAN+rVV10 by independent particles, moved to HSE06's gap, without excitons, local fields, phonons or spin–orbit coupling", "program": "dft", "known_error": "In our test on PbTe, whose gap spin–orbit coupling nearly closes, this method falsely made it a solar cell of 28% efficiency."}, "notes": ["r²SCAN+rVV10 misplaces the f levels of La, so the transitions from or to them are unreliable.", "The onsets share the error of HSE06's gap. In our tests on 56 compounds of Tl, Pb or Bi, HSE06 without spin–orbit coupling missed the measured gap by 0.5 eV on average, and was usually too wide.", "The remaining notes are on the crystal's structure and ground state.", "Without spin–orbit coupling, the gap in r²SCAN+rVV10 of a compound of Pb, Bi or Po can be far wider than the real one, as it is in PbTe and Bi₂Te₃.", "With spin–orbit coupling a gap in r²SCAN+rVV10 is usually too narrow, so it needn't be nearer the real one than the gap without."], "caution": "Some of these results are doubtful; see the notes after them.", "structure": {"cell": {"a": 8.25, "c": 22.95}, "sites": [["La", "6c", 0, 0, 0.1663], ["Mg", "18f", 0.0022, 0.3343, 0.6235], ["Bi", "18f", 0.0014, 0.3319, 0.42]], "relaxed_in": "r²SCAN+rVV10", "starting_structure": "a guess, made by putting other elements into another crystal's structure, and relaxing or resizing it with learned potentials"}, "values": {"refractive_index_at_long_wavelengths": 3.66, "electronic_permittivity": 13.4, "refractive_index_at_589_nm": 4.5, "refractive_index_at_589_nm_by_polarisation": {"across c": 4.7, "along c": 4.09}, "birefringence_at_long_wavelengths": 0.199, "birefringence_at_589_nm": 0.61, "abbe_number": null, "onset_of_direct_absorption_at_1_per_μm_eV": 1.39, "onset_above_band_gap_eV": 0.34, "onset_of_direct_absorption_at_10_per_μm_eV": 1.65, "direct_absorption_at_589_nm_per_μm": 36, "efficiency_of_an_ideal_solar_cell_0.5_μm_thick_by_direct_absorption_percent": 22.7}, "ground_state": {"method": "r²SCAN+rVV10", "program": "dft", "energy_above_hull_meV_per_atom": 0, "magnetic_order": "none"}, "notes_on_the_results": {"notes": ["Spin–orbit coupling takes much of HSE06's gap, so this spectrum, which lacks it, may be far from the real one.", "Every transition is moved down by 0.04 eV, which makes the least direct gap 1.39 eV, as in HSE06. The band gap in HSE06 is 1.04 eV, and without phonons nothing is absorbed between the two.", "The transition across r²SCAN+rVV10's least direct gap, at Γ, is allowed: its Kane energy 2|p|²/m is 5.54 eV, as a mean over polarisations (0.00 across c and 17 along c). Another strong transition lies only 0.06 eV higher, and isn't counted.", "The polarisations' onsets lie close together: their spread, from where one reaches 1 per μm to where all do, is 0.06 eV.", "Up to 8 eV, the mean ε₂, smoothed, has a peak of 19 at 2.5 eV.", "Light of 589 nm lies above the direct gap, so the index there is the real part of a complex one, which we haven't tested and which can change fast with the wavelength. The mean index doesn't rise from 656 nm to 486, where it is 4.89 and 3.90, so it has no Abbe number.", "Sunlight (AM1.5G) offers 46.0 mA/cm² above the band gap of 1.04 eV, of which a film 500 nm thick on a mirror, with no reflection at its front, absorbs 33.2 by direct transitions. With only the radiative loss of a perfect absorber with that gap, a film's efficiency would be 22.7%. With so indirect a gap a real film also absorbs with a phonon's help, as silicon does, and could be far more efficient.", "Spin–orbit coupling, which is left out, narrows the least direct gap by 0.55 eV, and may move the onsets by as much. A solar cell's efficiency could be far from this one."]}, "run_times": {"this_property": ["HSE06 single point with band energies (14 atoms, 50 k-points, bands at 4 k-points): 46 s on 16 vCPUs (AMD EPYC).", "r²SCAN+rVV10 single point with independent-particle optics, 2 runs (14 atoms, 50 k-points): 43 s (1 k-point for the optics, 47 empty bands) and 10 min (102 empty bands) on 4 vCPUs (AMD EPYC).", "Together these used 56 vCPU-minutes."]}}